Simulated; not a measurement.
{"formula": "CrMo2Se2S4", "space_group": "R3m", "property": "dielectric response", "method": {"name": "PBEsol+U (U = 2.8 eV on Cr and 4.38 eV on Mo) perturbation theory, at 0 K", "program": "dft", "known_error": "In our tests of PBEsol on magnetic insulators, nearly all with a U, the electronic permittivity was typically 17% above the measured one (17 crystals, whose mean errors ran from 5 to 40%), and the static one typically 15% off, mostly too high, and at worst by about 43% (19, many measured at room temperature), but no tested crystal was made of layers or chains."}, "notes": ["The remaining notes are on the crystal's structure and ground state.", "r²SCAN+rVV10 can choose the wrong magnetic order, or give one to a crystal that really has none."], "caution": "The crystal's structure or ground state is in some doubt; see the notes after the results.", "values": {"static_permittivity": null, "electronic_permittivity": null, "ionic_permittivity": null, "refractive_index": null, "principal_refractive_indices": null, "birefringence": null, "reflectance_below_the_gap": null, "electronic_polarisability_Å3_per_formula_unit": null, "static_permittivity_tensor": null, "electronic_permittivity_tensor": null, "born_charges_e": null, "infrared_active_frequencies_cm-1": null, "permittivity_that_each_adds": null, "other_optical_frequencies_cm-1": null, "highest_polar_longitudinal_frequency_cm-1": null}, "structure": {"cell": {"a": 3.203, "c": 56.737}, "sites": [["Cr", "3a", 0, 0, 0], ["Mo", "3a", 0, 0, 0.2213], ["Mo", "3a", 0, 0, 0.4454], ["Se", "3a", 0, 0, 0.3052], ["Se", "3a", 0, 0, 0.3615], ["S", "3a", 0, 0, 0.0849], ["S", "3a", 0, 0, 0.1394], ["S", "3a", 0, 0, 0.5274], ["S", "3a", 0, 0, 0.5819]], "relaxed_in": "r²SCAN+rVV10", "starting_structure": "a calculated one from the Alexandria database"}, "ground_state": {"method": "r²SCAN+rVV10", "program": "dft", "energy_above_hull_meV_per_atom": 62, "magnetic_order": "antiferromagnetic"}, "notes_on_the_results": {"notes": ["No permittivity is given. In r²SCAN+rVV10 the gap is under 0.3 eV, so the crystal was relaxed again in PBEsol+U, with a U of 2.8 eV on Cr and 4.38 eV on Mo. These results are for that crystal, and the structure that is given is the one from which it began. The new cell is 0.1% larger, with the space group Cm, and its gap on the k-mesh is 0.07 eV. Any axes, sites and symmetries in these results are that group's. In PBEsol+U the crystal has no gap, so it screens a steady field completely.", "The remaining notes are on the crystal's structure and ground state.", "The crystal's relaxation began in space group P3m1 with 9 atoms in the primitive cell, and didn't keep that symmetry.", "Calculated moments can open a gap as narrow as this crystal's in one that is really a metal, as r²SCAN's do in TaSe₂, though a real gap may also be wider."]}, "run_times": {"this_property": ["r²SCAN+U+rVV10 single point, 5 runs (36 atoms, spin-polarised): from 33 s (16 k-points) to 2.8 min (96 k-points) on 16 vCPUs (Intel Xeon), summing to 5.2 min.", "r²SCAN+U+rVV10 search for the lowest filling of the orbitals (36 atoms, 9 k-points, spin-polarised, light settings): 75 s on 16 vCPUs (AMD EPYC).", "r²SCAN+U+rVV10 relaxation, 2 runs (36 atoms, spin-polarised): 89 s (60 k-points, 2 steps) and 1.8 min (36 k-points, 7 steps) on 16 vCPUs (Intel Xeon).", "PBEsol+U single point, 4 runs (36 atoms, 16 k-points, spin-polarised): 31 s to 1.9 min each on 4 vCPUs (AMD EPYC), summing to 4.2 min.", "PBEsol+U single point (36 atoms, 96 k-points, spin-polarised): 1.9 min on 16 vCPUs (Intel Xeon).", "PBEsol+U search for the lowest filling of the orbitals (36 atoms, 9 k-points, spin-polarised, light settings): 6.7 min on 16 vCPUs (AMD EPYC).", "PBEsol+U relaxation, 2 runs (36 atoms, spin-polarised): 85 s (140 k-points, 2 steps) and 2.2 min (36 k-points, 9 steps) on 16 vCPUs.", "PBEsol+U single point with band energies, 3 runs (36 atoms, 140 k-points, spin-polarised): from 67 s (bands at 8 k-points) to 5.9 min (bands at 133 k-points) on 16 vCPUs (AMD EPYC), summing to 10 min.", "Together these used 8.9 vCPU-hours."]}}